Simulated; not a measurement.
{"formula": "WO3", "space_group": "P2_1/c", "property": "the gap and the moments in a hybrid functional", "method": {"name": "a hybrid functional, starting from the crystal as relaxed in r²SCAN", "program": "dft", "settings": {"hybrid": "B3LYP"}, "run_in": "B3LYP", "as_run": ["The DFT code calculated the crystal as relaxed in r²SCAN, with no atom moved, in B3LYP, which has 20% exact exchange at every range, with parameters fitted to molecules."], "in_general": "Bands and any moments are made self-consistent in the hybrid from the ground state's magnetic order, with atoms held and without spin–orbit coupling. The less a crystal screens, the more exact exchange it needs. In our tests against 125 nonmagnetic solids' measured gaps, HSE06 was mostly nearer where PBE0 gave under 5 eV, which averaged 0.5 too wide. PBE0 was nearer above. Beyond 6.5 eV both fell short. The DFT code gives the levels and the moments, and our own scripts find the band edges among them."}, "notes": ["The DFT code calculated the crystal as relaxed in r²SCAN, with no atom moved, in B3LYP, which has 20% exact exchange at every range, with parameters fitted to molecules."], "values": {"band_gap_by_B3LYP_in_eV": 3.29}, "structure": {"cell": {"a": 7.341, "b": 7.554, "c": 10.603, "beta": 133.12}, "sites": [["W", "4e", 0.0331, 0.0301, 0.2807], ["W", "4e", 0.4688, 0.5255, 0.7168], ["O", "4e", 0.0229, 0.2406, 0.7353], ["O", "4e", 0.2134, 0.0106, 0.9951], ["O", "4e", 0.2238, 0.0355, 0.5055], ["O", "4e", 0.2787, 0.5339, 0.2787], ["O", "4e", 0.2801, 0.5336, 0.7807], ["O", "4e", 0.5026, 0.7405, 0.2206]], "relaxed_in": "r²SCAN", "starting_structure": "a measured one from the Crystallography Open Database"}, "notes_on_the_results": {"notes": ["Band gap (B3LYP): 3.29 eV, direct, at Γ. r²SCAN's own gap is 2.04 eV, and direct."]}, "run_times": {"this_calculation": ["B3LYP single point with band energies (32 atoms, 3×3×3 k-mesh, bands at 6 k-points): 53 s on 16 vCPUs (AMD EPYC)."]}}